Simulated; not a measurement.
{"formula": "Zr13Bi3", "space_group": "Amm2", "property": "relaxed structure and formation energy", "method": {"name": "r²SCAN", "program": "dft", "known_error": "On alloys and other crystals with few anions or none in our tests, it missed measured formation enthalpies by 0.05 eV per atom and volumes by 1.5% on average. Its competing phases and elements may have used any of our builds. Put on one zero, their energies agreed within 0.13 meV per atom in nine of ten, but about one magnetic run in fifty ended in another state."}, "notes": ["A learned potential took the relaxation's first steps, and DFT finished it. No distortion of lower symmetry was looked for, except any that an order of spins or orbitals brings, so the crystal may be unstable against one.", "The values with spin–orbit coupling rest on a further run, with no atom moved. All the others leave it out. In our tests on four compounds of Pb, formation energies lay 0.12 eV per atom below measured enthalpies on average without the coupling, and 0.03 below with it.", "The hull is built from a list of measured and predicted phases of these elements, in the same method. Most of those were relaxed by a learned potential and then loosely by DFT, which in a few left the potential's cell as it was.", "In our tests the cohesive energies of 22 transition metals missed by 0.4 eV per atom on average, and a compound carries its elements' errors in proportion.", "Without spin–orbit coupling, which lowers free atoms of Tl, Pb, Bi and Po, the cohesive energy is too high.", "The states at the Fermi level are averaged over about 0.1 eV.", "A label such as Zr1 counts that element's sites, in the structure's order.", "The formation energy is relative to ω-Zr (lower in r²SCAN than its usual form) and rhombohedral Bi.", "Our list of phases has no other structure of this formula, so none was compared."], "values": {"formation_energy_eV_per_atom": -0.168, "energy_above_hull_meV_per_atom": 75, "cohesive_energy_eV_per_atom": 5.22, "band_gap_eV": 0.0, "states_at_fermi_level_per_eV_per_atom": 0.99, "unenhanced_sommerfeld_coefficient_mJ_per_K2_per_mol_of_atoms": 2.33, "density_g_per_cm3": 7.97, "volume_Å3_per_atom": 23.62, "magnetic_order": "none", "formation_energy_with_spin_orbit_eV_per_atom": -0.148, "band_gap_with_spin_orbit_eV": 0.0, "states_at_fermi_level_with_spin_orbit_per_eV_per_atom": 0.99, "dimensions_of_bonding": 3, "is_polar": true, "nearest_neighbours_Å": {"Zr–Bi": 3.05, "Zr–Zr": 3.08}, "neighbours": {"Zr1, Zr2 and Zr3": "10 Zr at 3.08 to 3.51 Å and 2 Bi at 3.13 to 3.39 Å [cuboctahedron]", "Zr4": "1 Bi at 3.05 Å and 11 Zr at 3.08 to 3.40 Å [cuboctahedron]", "Zr5": "2 Bi at 3.11 Å and 10 Zr at 3.11 to 3.51 Å [cuboctahedron]", "Zr6": "4 Bi (2 at 3.11, 1 at 3.24 and 1 at 3.47 Å) and 8 Zr at 3.18 to 3.43 Å [cuboctahedron]", "Zr7": "3 Bi (1 at 3.08, 1 at 3.30 and 1 at 3.39 Å) and 9 Zr at 3.10 to 3.40 Å [cuboctahedron]", "Bi1": "10 Zr at 3.05 to 3.47 Å and 2 Bi at 3.64 Å [cuboctahedron]", "Bi2": "11 Zr at 3.11 to 3.39 Å and 1 Bi at 3.64 Å"}, "lowest_mixture_of_other_formulas": [{"formula": "Zr3Bi", "space_group": "I-4", "share_of_atoms": 0.75, "formation_energy_eV_per_atom": -0.324, "structure_is_from": "the Materials Project"}, {"formula": "Zr", "share_of_atoms": 0.25}], "energy_above_that_mixture_meV_per_atom": 75}, "structure": {"cell": {"a": 8.488, "b": 9.178, "c": 9.702}, "sites": [["Zr", "2a", 0, 0, 0], ["Zr", "2a", 0, 0, 0.4714], ["Zr", "2b", 0.5, 0, 0.4847], ["Zr", "4c", 0.2553, 0, 0.246], ["Zr", "4d", 0, 0.2422, 0.2324], ["Zr", "4e", 0.5, 0.2352, 0.7358], ["Zr", "8f", 0.2531, 0.2427, 0.9816], ["Bi", "2b", 0.5, 0, 0.0153], ["Bi", "4c", 0.2368, 0, 0.719]], "relaxed_in": "r²SCAN", "before_relaxation": {"source": "a calculated one from the Alexandria database", "space_group": "Amm2", "cell": {"a": 8.554, "b": 9.144, "c": 9.688}, "sites": [["Zr", "2a", 0, 0, 0], ["Zr", "2a", 0, 0, 0.477], ["Zr", "2b", 0.5, 0, 0.4874], ["Zr", "4c", 0.2542, 0, 0.2489], ["Zr", "4d", 0, 0.2414, 0.2356], ["Zr", "4e", 0.5, 0.238, 0.74], ["Zr", "8f", 0.2521, 0.2435, 0.985], ["Bi", "2b", 0.5, 0, 0.0166], ["Bi", "4c", 0.2382, 0, 0.7241]]}}, "notes_on_the_results": {"notes": ["No lower state came from starting with parallel or opposed spins. The first, coarse run had moments, which died in the relaxation."]}, "run_times": {"relaxation_and_ground_state": ["The learned potential PET-MAD, first guess at the structure, which DFT may not use (16 atoms): 7 s on 4 vCPUs (AMD EPYC).", "r²SCAN single point, 2 runs (16 atoms): 29 s (96 k-points, light settings) and 78 s (32 k-points, spin-polarised) on 4 vCPUs (Intel Xeon).", "r²SCAN single point, 18 runs: from 12 s (16 atoms, 96 k-points, spin-polarised, light settings) to 81 s (32 atoms, 48 k-points, spin-polarised, light settings) on 16 vCPUs, summing to 12 min.", "r²SCAN relaxation, 2 runs (16 atoms, 108 k-points, spin-polarised, 7 steps): 95 s to 1.8 min each on 16 vCPUs (Intel Xeon).", "r²SCAN single point with band energies (16 atoms, 128 k-points, bands at 111 k-points): 16 s on 16 vCPUs (AMD EPYC).", "r²SCAN single point with density of states (16 atoms, 64 k-points, 512-point k-mesh for the density of states): 30 s on 16 vCPUs (Intel Xeon).", "r²SCAN+SOC single point with density of states (16 atoms, 64 k-points, 512-point k-mesh for the density of states): 2.4 min on 16 vCPUs (Intel Xeon).", "Together these used 5.0 vCPU-hours."]}}